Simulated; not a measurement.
{"formula": "Ti6NbIn", "space_group": "Pm-3", "property": "Bader charges", "method": {"name": "r²SCAN, with Bader's analysis of the density", "program": "our DFT code", "known_error": "In our tests on over 100 crystals, our DFT code's and VASP's mean charges of an element differed by 0.01 e in the median, and by about 0.3 e at most, in perchlorates, where our DFT code's match a calculation with all the electrons."}, "notes": ["A Bader charge is not an oxidation state: in a salt it's usually smaller, and in an alloy it also counts how the atoms share the space.", "Our own script averages the atoms' charges, and gives any maximum of the density on a bond between two like atoms of a non-metal or metalloid to those atoms.", "Electrons between the atoms, as in an electride, count as an atom's unless the density has a maximum there.", "The remaining notes are on the crystal's structure and ground state.", "r²SCAN can give a metal moments that are too large, or that the real one lacks, and can choose the wrong order."], "caution": "The crystal's structure or ground state is in some doubt; see the notes after the results.", "structure": {"cell": {"a": 5.233}, "sites": [["Ti", "6f", 0.2486, 0, 0.5], ["Nb", "1a", 0, 0, 0], ["In", "1b", 0.5, 0.5, 0.5]], "relaxed_in": "r²SCAN", "starting_structure": "a calculated one from the Alexandria database"}, "values": {"mean_charges_e": {"Ti": 0.57, "Nb": -1.73, "In": -1.71}, "mean_basin_volumes_Å3": {"Ti": 14.6, "Nb": 28.3, "In": 27.3}}, "ground_state": {"method": "r²SCAN", "program": "our DFT code", "energy_above_hull_meV_per_atom": 62, "magnetic_order": "antiferromagnetic"}, "notes_on_the_results": {"notes": ["The remaining notes are on the crystal's structure and ground state.", "In its magnetic order, a distortion strains the crystal by up to 0.4% and shifts atoms by up to 0.02 Å, which is averaged out in the structure that is given."]}, "run_times": {"this_property": ["Our DFT code, r²SCAN single point with Bader charges (16 atoms, 7×7×7 k-mesh, spin-polarised): 49 s on 16 vCPUs (AMD EPYC)."]}}